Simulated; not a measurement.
{"formula": "K2BiUO6", "space_group": "P4/m", "property": "Bader charges", "method": {"name": "r²SCAN, with Bader's analysis of the density", "program": "our DFT code", "known_error": "In our tests on over 100 crystals, our DFT code's and VASP's mean charges of an element differed by 0.01 e in the median, and by about 0.3 e at most, in perchlorates, where our DFT code's match a calculation with all the electrons."}, "notes": ["Sites are numbered by element in the order of the structure's list, and are given only where an element's atoms differ by 0.05 e or more.", "A Bader charge is not an oxidation state: in a salt it's usually smaller, and in an alloy it also counts how the atoms share the space.", "Our own script averages the atoms' charges, and gives any maximum of the density on a bond between two like atoms of a non-metal or metalloid to those atoms.", "The values leave out spin–orbit coupling.", "The remaining notes are on the crystal's structure and ground state.", "Where empty 5f levels set the gap, that in r²SCAN can be far narrower than a hybrid functional's, and we haven't tested it against measurement."], "structure": {"cell": {"a": 6.038, "c": 8.623}, "sites": [["K", "4i", 0, 0.5, 0.2442], ["Bi", "1a", 0, 0, 0], ["Bi", "1d", 0.5, 0.5, 0.5], ["U", "1b", 0, 0, 0.5], ["U", "1c", 0.5, 0.5, 0], ["O", "2g", 0, 0, 0.2409], ["O", "2h", 0.5, 0.5, 0.2291], ["O", "4j", 0.2474, 0.2536, 0], ["O", "4k", 0.1916, 0.7271, 0.5]], "relaxed_in": "r²SCAN", "starting_structure": "a calculated one from the Alexandria database"}, "values": {"mean_charges_e": {"K": 0.86, "Bi": 2.32, "U": 2.98, "O": -1.17}, "charges_of_unlike_sites_e": {"Bi1": 2.6, "Bi2": 2.04, "O1": -1.19, "O2": -1.14, "O3": -1.18, "O4": -1.17}, "mean_basin_volumes_Å3": {"K": 18.2, "Bi": 15.0, "U": 14.1, "O": 15.3}}, "ground_state": {"method": "r²SCAN", "program": "our DFT code", "energy_above_hull_meV_per_atom": 4, "magnetic_order": "none"}, "run_times": {"this_property": ["Our DFT code, r²SCAN single point with Bader charges (20 atoms, 108 k-points): 40 s on 4 vCPUs (Intel Xeon)."]}}